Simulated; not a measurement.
{"property": "migration barrier of a dopant or an impurity", "host": "ZrSiO4", "host_structure": "zircon-type", "guest": "Pd", "defect": "interstitial Pd", "charge": 2, "unpaired_electrons": 0, "choice_of_charge": "A rough first look in r²SCAN tried the charges +2, +1 and 0. This one was taken as the lowest of those over part of the gap. It needn't be the stable one at a given Fermi level.", "definition": "The highest point of the lowest path that was found on which the guest can travel without end in at least one direction, counted from the defect's lowest form (a form is a relaxed local minimum), at a fixed charge and spin. As for diffusion in equilibrium, the path needn't pass through that form, though a guest that starts there has to get out of it first. The guest may take a host atom's site while that atom stays beside it (within 3.3 Å for the lowest form, unless the path has a lower one, and about 4.7 Å on the way, or 0.3 Å more in the larger cell). It leaves out the energy to form the defect, and any trapping at others.", "method": "Plane-wave PAW DFT in our DFT code, on the host's r²SCAN lattice, with the supercell fixed and all atoms free. Forms were relaxed from many starts and joined by climbing-image elastic bands, in r²SCAN at 420 eV, in 96 sites with one mean-value k-point. The search then went on from its low forms and hops in 324 sites with the Γ point. In all it took 148 relaxations and 117 bands in r²SCAN. r²SCAN's barrier is from single points on the deciding structures, at 520 eV with one mean-value k-point. HSE06's adds to each of those the change from r²SCAN to HSE06 in the 96-site cell, where both relaxed the forms and the bands. HSE06 had no search of its own. The barrier has no spin polarisation. Single points at 420 eV, with the searches' k-points, then tested the lowest form and the highest saddle against r²SCAN's triplet and, if that lay under 2.5 eV above, against a start with opposite spins. Warnings about magnetism can come from those. A charged cell has a uniform background, and no correction, which would nearly cancel in a barrier. There is no zero-point, thermal, spin–orbit or added dispersion term.", "known_errors": "Against measured barriers of interstitials, r²SCAN missed 13 in covalent semiconductors, mostly silicon, by 0.11 eV on average (at worst 0.75 too low); 5 of H, Li and He in TiO₂, SnO₂ and In₂O₃ by 0.42 eV on average (at worst 1.15 too low); and 10 loosely measured ones, most in nitrides, by 0.43 eV on average (at worst 1.15 too low). HSE06 did about as well. None was of a halogen or in HfO₂, ZrO₂ or Al₂O₃, and a measured barrier can include trapping or be along a harder direction. The search can miss a lower form or path. A second one, with other random starts and twice the effort, moved 3 of 97 barriers by over 0.1 eV. VASP, on the same structures, came within 0.02 eV of 18 r²SCAN barriers of closed-shell defects in hosts with a gap, on average, and 0.11 at worst.", "migration_barrier_eV": {"r2SCAN": 0.87, "HSE06": 0.92}, "r2SCAN_barrier_is_for_travel": "along [0 0 1]", "directions": {"about": "These are r²SCAN's as relaxed, and those by extent count from form A. Directions and planes are in the conventional cell, and stand for their equivalents, which together may span more dimensions than one path does. All but the lowest had a lighter search, and so are upper bounds.", "r2SCAN_barriers_by_extent_of_travel_eV": {"along [0 0 1]": 0.87, "in all three dimensions": 2.58}}, "path": {"about": "Structures and energies here are r²SCAN's as relaxed, before the final single points, and energies count from form A. A letter stands for all of a form's copies by symmetry, and a hop may be taken either way. Up to five of the lowest forms are listed, with those on the path. Other atoms than those named may lie well off their sites.", "forms": {"A": {"r2SCAN_energy_eV": 0.0, "is": "Pd between the sites. Nearest to the guest are 4 O at 1.95 to 2.14 Å and 1 O at 2.43 Å."}, "B": {"r2SCAN_energy_eV": 1.13, "is": "Pd between the sites. Nearest to the guest are 4 O at 1.92 to 2.20 Å."}, "C": {"r2SCAN_energy_eV": 1.48, "is": "Pd between the sites. Nearest to the guest are 3 O at 1.99 to 2.01 Å and 2 O at 2.40 to 2.48 Å."}, "D": {"r2SCAN_energy_eV": 1.66, "is": "Pd between the sites. Nearest to the guest are 4 O at 1.93 to 2.17 Å."}, "E": {"r2SCAN_energy_eV": 1.94, "is": "Pd between the sites. Nearest to the guest are 3 O at 1.97 to 2.00 Å and 1 O at 2.27 Å."}}, "hops": [{"hop": 1, "between": ["A", "A"], "largest_moves": "Pd by 1.4 Å", "r2SCAN_energies_along_it_eV": [0.0, 0.26, 0.87, 0.26, 0.0], "is_the_highest": true}, {"hop": 2, "between": ["A", "A"], "largest_moves": "O by 0.4 Å, O by 0.4 Å, O by 0.3 Å and O by 0.3 Å", "r2SCAN_energies_along_it_eV": [0.0, 0.05, 0.1, 0.05, 0.0]}], "a_sequence_of_hops_that_repeats": [1, 2], "at_the_highest_saddle": "Nearest to the guest are 4 O at 2.00 to 2.09 Å and 1 Si at 2.48 Å."}, "other_spins_with_energies_over_this_lowest_form": [{"unpaired_electrons": 2, "lowest_form_eV": {"r2SCAN": 0.07, "HSE06": 0.14}, "top_of_its_path_eV": {"r2SCAN": 0.93, "HSE06": 1.01}}], "r2SCAN_as_relaxed_by_sites_in_the_supercell_eV": {"96": 0.88, "324": 0.87, "96, for the larger cell's form and saddle": 0.88}, "structures": {"about": "The cells are the host's r²SCAN ones. The atoms are those within 4.5 Å of the guest, in Å from it, as r²SCAN relaxed them. The saddle needn't lie beside the lowest form.", "space_group": "I4_1/amd (141)", "conventional_cell_ang": [[6.624, 0.0, 0.0], [0.0, 6.624, 0.0], [0.0, 0.0, 5.988]], "supercell_ang": [[-9.935, 9.935, 8.982], [9.935, -9.935, 8.982], [9.935, 9.935, -8.982]], "lowest_form": ["Pd 0.00 0.00 0.00", "O 1.93 -0.25 0.16", "O -1.95 -0.20 -0.33", "O -0.45 -1.37 1.47", "O 0.39 1.71 -1.23", "O -0.48 2.11 1.09", "Si -1.88 -1.55 0.65", "Si 1.75 -1.57 -0.91", "O 0.47 -1.54 -1.95", "Zr 1.73 2.03 0.71", "Zr -1.82 2.04 -0.86", "O 1.61 0.68 2.52", "Zr 1.73 -1.48 2.18", "O 1.69 -2.68 0.25", "O -1.78 -2.67 -0.49", "O -1.69 0.66 -2.72", "Zr -1.72 -1.48 -2.42", "Si -1.70 1.95 2.15", "Si 1.64 1.84 -2.34", "O -1.68 0.66 3.16", "O 2.83 1.94 -1.25", "O -2.92 1.95 1.07", "O -2.95 -1.54 1.81", "O 1.66 0.62 -3.39", "O 2.92 -1.54 -1.99", "O 0.40 -1.42 4.01", "Zr -1.74 -1.40 3.71", "O 1.62 4.01 0.23", "O 3.75 1.91 1.09", "O 3.75 -1.44 1.74", "O 1.68 3.12 2.59", "Si 1.62 1.87 3.64", "O -1.71 4.04 -0.44", "O -3.82 1.91 -1.28", "Zr 1.66 -1.47 -3.89", "O -1.69 3.10 -2.76", "O -3.78 -1.42 -1.93"], "highest_saddle": ["Pd 0.00 0.00 0.00", "O 1.78 0.32 0.86", "O 0.32 1.78 -0.86", "O -2.04 0.28 0.40", "O 0.28 -2.04 -0.40", "Si 1.76 1.76 0.00", "O -0.60 -1.80 1.89", "O -1.80 -0.60 -1.89", "Zr -1.96 -1.96 0.00", "Si -1.87 1.53 1.50", "Si 1.53 -1.87 -1.50", "O -0.56 1.47 2.47", "O 1.47 -0.56 -2.47", "Zr 1.58 -1.95 1.54", "Zr -1.95 1.58 -1.54", "O -1.89 2.72 0.40", "O 2.72 -1.89 -0.40", "O 1.69 2.80 1.18", "O 2.80 1.69 -1.18", "O 1.50 -0.59 3.35", "O -0.59 1.50 -3.35", "Zr 1.52 1.55 3.06", "Zr 1.55 1.52 -3.06", "Si -1.81 -1.81 2.99", "Si -1.81 -1.81 -2.99", "O -3.05 -1.86 1.92", "O -1.86 -3.05 -1.92", "O -3.04 1.51 2.60", "O 1.51 -3.04 -2.60", "O -3.96 1.52 -1.10", "O 1.52 -3.96 1.10", "O -3.96 -1.84 -0.43", "O -1.84 -3.96 0.43", "O -1.82 -0.59 4.04", "O -0.59 -1.82 -4.04", "O 3.61 -1.83 1.93", "O -1.83 3.61 -1.93"]}, "warnings_in_any_run_including_those_set_aside": {"cutoff_below_recommended": "The cutoff of 420 eV is below the recommended 500 eV.", "changed_orbitals": "An atom's p, d or f electrons moved to other orbitals or atoms between two SCF runs.", "neb_electronic_states": "The barrier may be based on energies from two different electronic states.", "neb_end_point": "The last end point is at least 1.689 eV higher than another geometry on the same side of the energy maximum, so the barrier from this end point is underestimated.", "changed_spin": "The magnetic moment of an atom or the cell changed by 0.2 Bohr magnetons between two SCF runs.", "lost_moment": "An atom or the cell lost its initial magnetic moment.", "barrier_in_doubt": "Irregular forces or failed SCFs left it unclear whether the highest-energy image is a first-order saddle point."}, "run_times": ["a first look at one charge, with several r²SCAN relaxations side by side, in our DFT code (97 atoms): 376 s on 16 vCPUs (AMD EPYC).", "a stretch of the search, which is many r²SCAN relaxations and elastic bands, in our DFT code, 4 runs (97 to 325 atoms): 809 to 6,396 s each on 16 vCPUs (AMD EPYC).", "r²SCAN single point, in our DFT code, 6 runs (97 atoms): 14 to 27 s each on 16 vCPUs (AMD EPYC).", "r²SCAN single point, at the higher cutoff and on the finer mesh, in our DFT code, 4 runs (325 atoms): 102 to 286 s each on 16 vCPUs (AMD EPYC).", "relaxations in r²SCAN and then in HSE06, in our DFT code, 2 runs (97 atoms): 124 to 210 s each on 16 vCPUs (AMD EPYC).", "elastic bands in r²SCAN and then in HSE06, with their ends' relaxations, in our DFT code, 2 runs (97 atoms): 395 to 835 s each on 16 vCPUs (AMD EPYC).", "HSE06 single point, in our DFT code, 2 runs (97 atoms): 59 to 153 s each on 16 vCPUs (AMD EPYC).", "r²SCAN single points that test a closed shell against spin-polarised states, in our DFT code (325 atoms): 537 s on 16 vCPUs (AMD EPYC).", "r²SCAN and HSE06 single points that test a closed shell against spin-polarised states, in our DFT code, 2 runs (97 atoms): 367 to 410 s each on 16 vCPUs (AMD EPYC).", "a stretch of the search, which is many r²SCAN relaxations and elastic bands, in our DFT code (325 atoms): 3,585 s on 32 vCPUs (AMD EPYC)."]}